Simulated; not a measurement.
{"formula": "ZrTiAu6", "space_group": "C2/m", "property": "plasma frequency and Fermi velocity", "method": {"name": "r²SCAN", "program": "The DFT code and BoltzTraP2 26.3.1", "known_error": "In our tests on 28 metals, its plasma frequencies missed the measured ones by 13% in the median and were mostly too high, most of all in the magnets Fe and FeSn, at 1.7 and 2.6 times the measured."}, "notes": ["BoltzTraP2 interpolated the bands from 8780 irreducible k-points. The sums over the Fermi surface are at 300 K, without spin–orbit coupling. The plasma frequency is Drude's, unscreened. All electrons are taken to have one mean free path λ, which isn't calculated. Correlations that make electrons heavier are left out.", "These are the figures of the magnetic order that is given, and can change much with that order.", "The remaining notes are on the crystal's structure and ground state.", "r²SCAN can give a metal moments that are too large, or that the real one lacks, and can choose the wrong order."], "values": {"plasma_frequency_eV": 3.51, "rms_fermi_velocity_1e5_m_per_s": 4.41, "resistivity_times_mean_free_path_1e-16_ohm_m2": 19.3, "lowest_plasma_frequency_eV": 3.0, "highest_plasma_frequency_eV": 3.79, "resistivity_times_mean_free_path_along_best_axis_1e-16_ohm_m2": 17.5, "resistivity_times_mean_free_path_along_worst_axis_1e-16_ohm_m2": 24.2}, "structure": {"cell": {"a": 8.813, "b": 4.293, "c": 8.562, "beta": 119.06}, "sites": [["Zr", "2a", 0, 0, 0], ["Ti", "2c", 0, 0, 0.5], ["Au", "4i", 0.2478, 0, 0.8675], ["Au", "4i", 0.2517, 0, 0.381], ["Au", "4i", 0.4967, 0, 0.2503]], "relaxed_in": "r²SCAN", "starting_structure": "a calculated one from the Alexandria database"}, "ground_state": {"method": "r²SCAN", "program": "dft", "energy_above_hull_meV_per_atom": 79, "magnetic_order": "antiferromagnetic"}, "notes_on_the_results": {"notes": ["The plasma frequency is 3.79 eV along b, 3.68 at 8° from c and 3.00 at 8° from the normal to the bc plane, with a root mean square of 3.51. On their own k-mesh, these sums have 0.43 states per eV and atom at the Fermi level.", "The resistivity times λ is 17.5 × 10⁻¹⁶ Ω m² along b, 17.6 at 13° from c and 24.2 at 13° from the normal to the bc plane, with a harmonic mean of 19.3."]}, "run_times": {"this_property": ["r²SCAN single point with band energies, 37 runs (16 atoms, 360 k-points, spin-polarised): from 72 s (bands at 151 k-points) to 4.5 min (bands at 393 k-points) on 16 vCPUs, summing to 86 min.", "BoltzTraP2, band interpolation and Boltzmann transport, 4 runs (16 atoms, 14 bands): from 3 s (151 irreducible k-points) to 44 s (3,038 irreducible k-points) on 4 vCPUs (Intel Xeon), summing to 58 s.", "BoltzTraP2, band interpolation and Boltzmann transport (16 atoms, 14 bands, 8,780 irreducible k-points): 3.4 min on 32 vCPUs (AMD EPYC).", "Together these used 25 vCPU-hours."]}}